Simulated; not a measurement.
{"formula": "InAlN2", "space_group": "Pna2_1", "property": "Seebeck coefficient against doping and temperature", "of": {"carriers": "electrons"}, "method": {"name": "Boltzmann equation at a constant relaxation time, on HSE06's bands with spin–orbit coupling, as our own script fitted them to its levels and r²SCAN's", "program": "The DFT code and BoltzTraP2 26.3.1"}, "notes": ["BoltzTraP2 interpolated the bands from 131 k-points that symmetry leaves distinct, and misses further points near the edges by about 2 meV.", "Each mass is that of one parabolic band with as many electrons and the same conductivity or Seebeck coefficient.", "The values without an axis are for grains of all orientations side by side.", "While one sign of carrier conducts, the coefficient depends on how the relaxation time changes with energy, and not on its length. The second set of values has scattering in proportion to the density of states, which in doped crystals missed measurements by more, nearly always falling short, and sometimes had the wrong sign.", "The highest power factor is sought among the dopings of 10¹⁷ to 10²¹ per cm³ that give the coefficient the carriers' own sign, and leave the Fermi level within 0.5 eV of the gap.", "Doping only moves the Fermi level in the static crystal's bands, which is crude at 10²¹ per cm³. Phonon drag and polarons are left out, and whether the crystal can be so doped or so heated isn't calculated.", "The remaining notes are on the crystal's structure and ground state.", "The gap in r²SCAN is typically 20 to 30% too narrow, by our tests."], "caution": "Some of these results are doubtful; see the notes after them.", "values": {"net_doping_per_cm3": [1e+18, 1e+19, 1e+20, 1e+21], "seebeck_coefficient_microvolt_per_K": {"300 K": [-307, -131, -35, null], "600 K": [-398, -208, -69, null], "900 K": [-453, -260, -100, null]}, "seebeck_coefficient_with_scattering_by_density_of_states_microvolt_per_K": {"300 K": [-258, -94, -17, null], "600 K": [-346, -161, -36, null], "900 K": [-398, -207, -57, null]}, "seebeck_coefficient_by_axis_microvolt_per_K": {"a": {"300 K": [-307, -131, -35, null], "600 K": [-398, -208, -68, null], "900 K": [-452, -259, -99, null]}, "b": {"300 K": [-308, -132, -35, null], "600 K": [-399, -209, -69, null], "900 K": [-454, -260, -101, null]}, "c": {"300 K": [-307, -131, -35, null], "600 K": [-398, -208, -69, null], "900 K": [-452, -259, -99, null]}}, "conductivity_over_relaxation_time_1e18_per_ohm_m_s": {"300 K": [0.12, 1.1, 9.7, null], "600 K": [0.11, 1.1, 9.6, null], "900 K": [0.11, 1.0, 9.3, null]}, "conductivity_over_relaxation_time_by_axis_1e18_per_ohm_m_s": {"a": {"300 K": [0.11, 1.1, 9.0, null], "600 K": [0.1, 1.0, 8.8, null], "900 K": [0.098, 0.97, 8.6, null]}, "b": {"300 K": [0.12, 1.2, 10, null], "600 K": [0.11, 1.1, 9.9, null], "900 K": [0.11, 1.1, 9.7, null]}, "c": {"300 K": [0.12, 1.2, 10, null], "600 K": [0.12, 1.1, 10, null], "900 K": [0.11, 1.1, 9.7, null]}}, "fermi_level_above_the_conduction_band_bottom_eV": {"300 K": [-0.02, 0.06, 0.3, null], "600 K": [-0.11, 0.03, 0.29, null], "900 K": [-0.21, -0.02, 0.28, null]}, "conductivity_mass_in_electron_masses": {"300 K": [0.24, 0.25, 0.29, null], "600 K": [0.25, 0.26, 0.29, null], "900 K": [0.27, 0.27, 0.3, null]}, "seebeck_mass_in_electron_masses": {"300 K": [0.23, 0.24, 0.25, null], "600 K": [0.24, 0.24, 0.25, null], "900 K": [0.24, 0.24, 0.26, null]}, "highest_power_factor_over_relaxation_time_1e10_W_per_m_K2_s": {"300 K": 2.0, "600 K": 5.4, "900 K": 9.7}, "doping_at_that_power_factor_per_cm3": {"300 K": 1e+19, "600 K": 3e+19, "900 K": 5e+19}, "seebeck_coefficient_at_that_power_factor_microvolt_per_K": {"300 K": -134, "600 K": -135, "900 K": -135}, "gap_of_these_bands_eV": 2.78}, "structure": {"cell": {"a": 5.714, "b": 6.646, "c": 5.359}, "sites": [["In", "4a", 0.0908, 0.1235, 0], ["Al", "4a", 0.0761, 0.6256, 0.0028], ["N", "4a", 0.0596, 0.6032, 0.3545], ["N", "4a", 0.1042, 0.147, 0.4061]], "relaxed_in": "r²SCAN", "starting_structure": "a calculated one from the Materials Project"}, "ground_state": {"method": "r²SCAN", "program": "dft", "energy_above_hull_meV_per_atom": 14, "magnetic_order": "none"}, "notes_on_the_results": {"notes": ["The bands are r²SCAN's, corrected by a fit to HSE06's own levels at 38 k-points. Near the edges the fit misses a point that is left out of it by about 4 meV, on average.", "The bands have a gap of 2.78 eV, against a gap of 2.04 eV in r²SCAN with spin–orbit coupling.", "Within 0.3 eV of their bottom, the conduction bands have minima at Γ (one valley).", "A null Seebeck coefficient at one doping is where the Fermi level would lie over 0.5 eV beyond the gap, which wasn't calculated."], "on_the_method": {"known_error": "In our only tests with gaps over 1 eV in r²SCAN, on three oxides and TiCoSb, whose gaps reach 2.2 eV, it fell short of all 14 measured coefficients, typically by a third."}}, "run_times": {"this_property": ["r²SCAN+SOC single point with band energies, 5 runs (16 atoms, 48 k-points): from 12 s (bands at 9 k-points) to 44 s (bands at 84 k-points) on 16 vCPUs (AMD EPYC), summing to 1.9 min.", "Gaussian-process model of a hybrid's correction to the bands, 3 runs: 2 s each on 4 vCPUs (AMD EPYC), summing to 6 s.", "HSE06+SOC single point with band energies, 2 runs (16 atoms, 3×3×3 k-mesh, light settings): 3.9 min (bands at 12 k-points) and 3.9 min (bands at 18 k-points) on 16 vCPUs (AMD EPYC).", "BoltzTraP2, band interpolation and Boltzmann transport (16 atoms, 20 bands, 131 irreducible k-points): 9 s on 4 vCPUs (AMD EPYC).", "BoltzTraP2, band interpolation and search for valleys (16 atoms, 20 bands, 131 irreducible k-points): 3 s on 4 vCPUs (AMD EPYC).", "Together these used 2.6 vCPU-hours."]}}